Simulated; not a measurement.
{"formula": "La3UZr2N6", "space_group": "C2/m", "property": "band gap", "method": {"name": "HSE06, without phonons or spin–orbit coupling", "program": "dft", "known_error": "In our tests HSE06 left no gap in two magnets that are measured to have one of about 1 eV or more."}, "notes": ["The calculation keeps the crystal's symmetry, so it could miss a gap that needs orbitals or charges to order, or atoms to pair.", "The remaining notes are on the crystal's structure and ground state.", "A partly filled 5f shell has several states in r²SCAN, and a calculation can end in one that is up to 0.1 eV per atom above the lowest, with another gap and another ranking of the magnetic orders. In our tests, r²SCAN's volumes for metals with moments on uranium ran from 4% too small to 7% too large. In our tests against measurement, r²SCAN bound U₂N₃ too strongly, by 0.12 to 0.15 eV per atom, though it had UN's formation energy right.", "DFT can miss strong correlation in the 5f bands of uranium, so the real states at the Fermi level may be quite different.", "r²SCAN can give a metal moments that are too large, or that the real one lacks, and can choose the wrong order."], "caution": "The crystal's structure or ground state is in some doubt; see the notes after the results.", "structure": {"cell": {"a": 5.934, "b": 10.279, "c": 6.25, "beta": 108.35}, "sites": [["La", "2a", 0, 0, 0], ["La", "4g", 0, 0.3306, 0], ["U", "2d", 0, 0.5, 0.5], ["Zr", "4h", 0, 0.1664, 0.5], ["N", "4i", 0.2351, 0, 0.6986], ["N", "8j", 0.232, 0.3342, 0.6996]], "relaxed_in": "r²SCAN", "starting_structure": "a calculated one from the Alexandria database"}, "values": {"band_gap_eV": 0.0, "sizes_of_the_largest_moments_within_atomic_spheres_μB": {"U": 0.92}}, "ground_state": {"method": "r²SCAN", "program": "dft", "energy_above_hull_meV_per_atom": 0, "band_gap_eV": 0.0, "band_gap_with_spin_orbit_eV": 0.0, "magnetic_order": "antiferromagnetic"}, "notes_on_the_results": {"notes": ["The remaining notes are on the crystal's structure and ground state.", "The ground state's moments on uranium are the spins alone, without the orbital moments that spin–orbit coupling brings. The real moments on uranium, and their order, may be quite different, and in many such metals they vanish."]}, "run_times": {"this_property": ["HSE06 single point with band energies, 2 runs (24 atoms, 60 k-points, bands at 17 k-points, spin-polarised): 34 to 56 min each on 32 vCPUs (Intel Xeon).", "PBEsol+U single point, 3 runs (24 atoms, 8 k-points, spin-polarised): 38 s to 7.8 min each on 4 vCPUs (Intel Xeon), summing to 9.4 min.", "PBEsol+U single point (24 atoms, 8 k-points, spin-polarised): 97 s on 16 vCPUs (Intel Xeon).", "PBEsol+U search for the lowest filling of the orbitals (24 atoms, 8 k-points, spin-polarised, light settings): 1.9 min on 4 vCPUs (Intel Xeon).", "Together these used 49 vCPU-hours."]}}